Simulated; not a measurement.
{"formula": "K2AmCl6", "space_group": "P2_1/c", "property": "relaxed structure and formation energy", "method": {"name": "r²SCAN+rVV10", "program": "dft", "known_error": "On compounds of Pa to Cm in our tests, with or without rVV10, it missed over 50 measured formation enthalpies by 0.07 to 0.08 eV per atom and 147 volumes by 2.2% on average."}, "notes": ["DFT took every step of the relaxation. No distortion of lower symmetry was looked for, except any that an order of spins or orbitals brings, so the crystal may be unstable against one.", "The values with spin–orbit coupling rest on a further run, with no atom moved and the spins started along c. All the others leave it out. With Pa to Cm we haven't tested the coupling's effect on the formation energy against measurement, and it can differ much between functionals and between programs.", "The hull is built from a list of measured and predicted phases of these elements, in the same method. Most of those were relaxed by a learned potential and then loosely by DFT, which in a few left the potential's cell as it was.", "In our tests the cohesive energies of Th to Cm missed by up to 1 eV per atom.", "The density takes Am's mass number as 243.", "A label such as Cl1 counts that element's sites, in the structure's order.", "The formation energy is relative to bcc K, double hcp Am (antiferromagnetic in r²SCAN+rVV10, unlike the real metal) and Cl₂ molecules.", "Nearly all the compounds of Am from which the hull is built are copies of like elements' compounds, so a missing competing phase is likelier than usual.", "A partly filled 5f shell has several states in r²SCAN, and a calculation can end in one that is up to 0.1 eV per atom above the lowest, with another gap and another ranking of the magnetic orders. In our tests against measurement, r²SCAN bound trivalent americium too weakly, by about 0.8 eV for each Am atom, and tetravalent by 0.4. So it can make americium divalent where it really isn't.", "The moments on americium are the spins alone, without the orbital moment, which opposes the spin and is usually as large or larger. The real moments on americium, and their order, may be quite different, or they may vanish.", "Americium has no stable isotope, so this crystal is radioactive.", "r²SCAN+rVV10 can choose the wrong magnetic order, or give one to a crystal that really has none."], "caution": "Some of these results are doubtful; see the notes after them.", "structure": {"cell": {"a": 6.797, "b": 8.009, "c": 11.671, "beta": 123.57}, "sites": [["K", "4e", 0.2787, 0.0902, 0.7398], ["Am", "2a", 0, 0, 0], ["Cl", "4e", 0.1668, 0.0257, 0.2575], ["Cl", "4e", 0.2141, 0.7105, 0.0467], ["Cl", "4e", 0.3577, 0.1725, 0.0424]], "relaxed_in": "r²SCAN+rVV10", "before_relaxation": {"source": "a guess, made by putting other elements into another crystal's structure, with its cell estimated from like compounds, by learned potentials and a fit to DFT's volumes", "space_group": "P2_1/c", "cell": {"a": 7.353, "b": 7.948, "c": 12.2, "beta": 122.79}, "sites": [["K", "4e", 0.2889, 0.0849, 0.7555], ["Am", "2a", 0, 0, 0], ["Cl", "4e", 0.1081, 0.0489, 0.2374], ["Cl", "4e", 0.2269, 0.7258, 0.0696], ["Cl", "4e", 0.3398, 0.1701, 0.0515]]}}, "values": {"formation_energy_eV_per_atom": -2.131, "energy_above_hull_meV_per_atom": 35, "cohesive_energy_eV_per_atom": 3.5, "band_gap_eV": 0.59, "gap_is_direct": false, "least_direct_gap_eV": 0.64, "density_g_per_cm3": 3.35, "volume_Å3_per_atom": 29.41, "magnetic_order": "ferromagnetic", "kind_of_order_is_decided_in_this_method": false, "net_moment_μB_per_formula_unit": 5.0, "formation_energy_with_spin_orbit_eV_per_atom": -2.168, "band_gap_with_spin_orbit_eV": 0.62, "dimensions_of_bonding": 3, "is_polar": false, "nearest_neighbours_Å": {"Am–Cl": 2.57, "K–Cl": 3.16}, "neighbours": {"K": "9 Cl (8 at 3.16 to 3.34 and 1 at 3.86 Å)", "Am": "6 Cl (2 at 2.57, 2 at 2.60 and 2 at 2.63 Å) [AmCl₆ octahedron, angles 86 to 94°]", "Cl1": "1 Am at 2.57 Å and 3 K (1 at 3.18, 1 at 3.20 and 1 at 3.86 Å)", "Cl2": "1 Am at 2.63 Å and 3 K (1 at 3.16, 1 at 3.31 and 1 at 3.34 Å)", "Cl3": "1 Am at 2.60 Å and 3 K (1 at 3.17, 1 at 3.25 and 1 at 3.33 Å)"}, "lowest_mixture_of_other_formulas": [{"formula": "K2AmCl5", "space_group": "Pnma", "share_of_atoms": 0.889, "formation_energy_eV_per_atom": -2.411, "structure_is_by_analogy": true}, {"formula": "Cl2", "space_group": "Cmce", "share_of_atoms": 0.111, "formation_energy_eV_per_atom": -0.207, "structure_is_from": "the Materials Project"}], "energy_above_that_mixture_meV_per_atom": 35}, "notes_on_the_results": {"notes": ["Another structure of this formula, one built by analogy with a form of K₂PuCl₆, in space group C2/m, lies 13 meV per atom above the crystal.", "The magnetic order is undecided, since the lowest states are too close to rank with confidence.", "The gap depends on the order: in r²SCAN+rVV10 and on the same k-points, another state, with opposed spins and no net moment, has a gap that is 0.10 eV wider.", "The band gap is indirect, from Γ to the zone-boundary point k = (0.5, 0, 0). Both edges of the gap belong to the majority spin. The least direct gap within one spin lies at the zone-boundary point k = (0.5, 0, 0). r²SCAN puts the filled 5f levels of americium too high and the empty ones too low, so the real gap may be much wider than r²SCAN's, as it was by 1.5 to 2 eV in our tests of three dioxides. Here k is in the reciprocal axes of the conventional cell.", "Spin–orbit coupling changes the gap by at most a third, and on average narrows the direct gaps by under a third of the least one, so the bands are taken not to be inverted by it."]}, "run_times": {"relaxation_and_ground_state": ["r²SCAN+rVV10 single point, 20 runs (spin-polarised): from 35 s (18 atoms, 32 k-points, light settings) to 8.3 min (18 atoms, 96 k-points) on 16 vCPUs, summing to 58 min.", "r²SCAN+rVV10 relaxation, 2 runs (18 atoms, 36 k-points, spin-polarised): 2.1 min (2 steps) and 19 min (16 steps) on 16 vCPUs (Intel Xeon).", "r²SCAN+rVV10 single point with band energies, 4 runs (18 atoms, spin-polarised): from 3.4 min (24 k-points, bands at 17 k-points) to 7.8 min (72 k-points, bands at 21 k-points) on 16 vCPUs (Intel Xeon), summing to 24 min.", "r²SCAN+rVV10+SOC single point with band energies, 2 runs (18 atoms, 24 k-points): 7.8 min (bands at 17 k-points) and 28 min (with a search for the band edges over many further k-points) on 16 vCPUs (Intel Xeon).", "Together these used 37 vCPU-hours."]}}